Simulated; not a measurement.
{"formula": "Sc2CBi", "space_group": "R-3m", "property": "electric field gradients and quadrupole couplings", "method": {"name": "r²SCAN", "program": "dft", "known_error": "In our tests on 74 crystals, 83 quadrupole couplings of various elements lay typically 10% from the measured ones, and within 25% four times in five, though small ones can be far off."}, "notes": ["The gradients are for atoms at rest. Vzz is the tensor's principal value of largest size. A coupling is the size of eQVzz/h, for the isotope's tabulated quadrupole moment Q (Stone, IAEA, INDC(NDS)-0833, 2021, and for Bi arXiv:2503.19488). The gradients are calculated with harder PAW data than usual, which can change the gradients at elements other than Bi by about a tenth.", "Spin–orbit coupling is left out, which can move the gradients at and beside Bi. In our tests it moved some heavy elements' by next to nothing, and Bi's in Bi₂Se₃ by over half."], "caution": "Some of these results are doubtful; see the notes after them.", "structure": {"cell": {"a": 3.452, "c": 21.949}, "sites": [["Sc", "6c", 0, 0, 0.2798], ["C", "3a", 0, 0, 0], ["Bi", "3b", 0, 0, 0.5]], "relaxed_in": "r²SCAN", "starting_structure": "a calculated one from the Alexandria database"}, "values": {"sites": {"Sc": {"Vzz_1e21_V_per_m2": 1.47, "asymmetry": 0.0, "isotope": "45Sc", "quadrupole_coupling_size_MHz": 7.79, "highest_NQR_line_MHz": 1.67}, "C": {"Vzz_1e21_V_per_m2": 0.49, "asymmetry": 0.0}, "Bi": {"Vzz_1e21_V_per_m2": -78.8, "asymmetry": 0.0, "Vzz_axis": "along c", "isotope": "209Bi", "quadrupole_coupling_size_MHz": 804, "highest_NQR_line_MHz": 134}}}, "ground_state": {"method": "r²SCAN", "program": "dft", "energy_above_hull_meV_per_atom": 10, "magnetic_order": "none"}, "notes_on_the_results": {"notes": ["By Löwdin's projections, Bi's p orbital along the axis of Vzz holds 1.47 electrons, and the two across it 1.08 each on average. These counts move charge from anions to cations, so they compare only between sites with like neighbours, and to about 0.03 electron. In our tests such counts followed large changes of a gradient, but not always those of about 10%.", "At Sc and C, a coarser mesh of k-points may change the gradient by up to a quarter, or by 0.04 × 10²¹ V/m² where it is small.", "The remaining notes are on the crystal's structure and ground state.", "The crystal lies 10 meV per atom above another structure of this formula, one from OQMD in space group P6_3/mmc."]}, "run_times": {"this_property": ["r²SCAN single point with electric field gradients (4 atoms, 16,384 k-points, 800 eV cutoff): 39 s on 16 vCPUs (AMD EPYC).", "r²SCAN single point with electric field gradients (4 atoms, 5,776 k-points, 800 eV cutoff): 44 s on 4 vCPUs (AMD EPYC).", "r²SCAN single point (4 atoms, 3,200 k-points): 23 s on 4 vCPUs (AMD EPYC).", "Together these used 15 vCPU-minutes."]}}